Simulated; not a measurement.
{"material": "amorphous AlN", "defect": "Au in place of Al", "method": "These results are calculated by density functional theory, in the hybrid HSE06 unless a key names another functional. The film is modelled by 6 periodic cells, with no surface, which were chosen from 12 for a low energy and a wide gap. First the learned potential PET-MAD-S 1.6 quenched them from the melt at about 100 K/ps, with springs to keep hot anions from pairing. r²SCAN then aged each by keeping whichever of over 100 local disturbances lowered it, and r²SCAN+rVV10 relaxed it to zero stress. Plain r²SCAN then relaxed its atoms once more. Each site is a random Al atom of a cell. The film only relaxes about the defect, and isn't melted or annealed with it, so an impurity that was there during growth may be bonded otherwise. Our plane-wave PAW DFT code relaxed each charge at fixed volume and spin, first in r²SCAN (500 eV) from distorted starts and from the neighbouring charges' structures, and then in HSE06 (450 eV) from the best of those, at the k-point (¼, ¼, ¼), with Γ too for the band edges. Spin–orbit coupling and zero-point motion are left out. Charged cells have Kumagai and Oba's correction, and vertical levels that of Gake et al., both in our own code, with the film's dielectric constants from perturbation theory in r²SCAN, at Γ in one to three of its cells.", "known_error": "In our tests, mostly on vacancies, H and main-group guests in oxides and nitrides, a site's thermodynamic level in HSE06 moved by 0.05 eV in VASP at the same structures (root mean square), by 0.2 in a cell four times as large, and by 0.2 with 60% more starts, which moved a mean of six sites by 0.1. Most hardly moved, and a few by 1 eV or more. Those starts moved HSE06's vertical levels by 0.4 eV, and formation energies in both HSE06 and r²SCAN by 0.2, apart from two sites in Si₃N₄. Where we compared them, HSE06's gaps of such cells lay from about 1.5 eV under measured ones (SiO₂ and AlN) to about 1 over (Nb₂O₅), so whether a level near an edge is in a real film's gap isn't settled.", "check_against_measurements": "We found no measured level of an identified defect in an amorphous nitride. In HSE06, eleven vertical levels in amorphous oxides were 0.9 eV from measured absorption, photoemission and detrapping energies (root mean square), which misses our bar of 0.6, though an absorption also has the attraction that these leave out. The error in a change was 1.2 eV, against 2.1 for predicting none. HSE06's thermodynamic levels in two silicate glasses failed against redox potentials in melts: under 80% of pairs were in order, and changes were worse than predicting none. A melt compensates each charge and these cells don't, and the errors follow the defect's charge, by about 1 eV for each unit.", "definitions": "A level is the Fermi level at which two relaxed charges are equal in energy, whatever barrier lies between them. A vertical level keeps the atoms of its first charge, and has no attraction between electron and hole. Each method's edges are its own highest filled and lowest empty levels of the same cell with nothing added. They can be tail states, and they and the film's own traps can lie on the miscoordinated atoms that a fast quench leaves. U is the level at which a charge gains an electron less that at which it loses one. It is given only at sites where every carrier is on or beside the defect, and the spin on the Au changes in both steps with no bond between anions made or broken, so its mean needn't be the difference of the mean levels. A carrier counts as spread if under about half of it lies in a sphere of 15 atoms' volume. So small a cell can't hold a shallow, hydrogen-like state. A state with no unpaired electron is spin-restricted. Each method has its own state of each charge, which is the lowest that it found, except that one with a spread carrier has to be 0.7 eV lower to count, and one with a carrier trapped elsewhere 0.5 eV. Charges that weren't tried can be lower, as the film itself can trap further carriers. A bond is any contact within 0.45 Å of the covalent radii's sum that no third atom bridges at over 80°. Formation energies have the Fermi level at the method's own valence edge, and exchange atoms with fcc Au and fcc Al. They leave out what the glass itself gained, where undoing the defect shows a gain. If the Au held all the change, its formal valence would be the charge plus 3. An atom's spin or share is that in its Voronoi cell.", "charges_tried": ["+1", "0", "−1", "−2"], "site": "2 of 6", "place_angstrom": [5.08, 8.67, 8.66], "bonds_of_the_Al_that_was_there_in_r2scan": "N at 1.86, N at 1.88, N at 1.89, N at 1.91 Å", "the_host_cells_atoms_by_number_of_bonds_in_r2scan": {"Al": {"4": 53, "5": 1}, "N": {"3": 3, "4": 47, "5": 4}}, "structure_before_relaxing_made_from_the_r2scan_host": {"lattice_angstrom": [[10.742, 0.172, 0.075], [0.171, 10.471, 0.019], [0.075, 0.019, 10.5]], "positions_angstrom": {"Al1": [9.69, 9.72, 7.01], "Al2": [7.96, 9.55, 8.85], "Al3": [1.44, 8.72, 1.85], "Al4": [10.16, 3.33, 4.6], "Al5": [1.28, 1.57, 2.38], "Al6": [2.78, 4.2, 3.59], "Al7": [6.83, 9.28, 5.99], "Al8": [10.4, 0.65, 5.07], "Al9": [3.72, 4.51, 6.25], "Al10": [6.94, 7.58, 0.32], "Al11": [4.84, 2.05, 5.24], "Al12": [8.0, 5.12, 9.97], "Al13": [9.15, 7.67, 5.15], "Al14": [3.3, 7.26, 6.69], "Al15": [6.4, 3.87, 7.47], "Al16": [8.23, 5.8, 2.76], "Al17": [6.17, 9.57, 2.76], "Al18": [10.28, 2.61, 10.4], "Al19": [5.05, 0.64, 0.09], "Al20": [1.23, 2.84, 7.43], "Al21": [0.98, 8.17, 5.29], "Al22": [10.29, 7.04, 7.98], "Al23": [7.89, 0.33, 0.85], "Al24": [9.66, 4.16, 7.92], "Al25": [7.35, 6.65, 7.87], "Al26": [6.03, 6.6, 5.17], "Al27": [0.75, 3.98, 2.06], "Al28": [9.0, 8.18, 1.91], "Al29": [2.38, 1.64, 5.2], "Al30": [8.74, 3.0, 1.98], "Al31": [2.7, 0.1, 10.37], "Al32": [10.61, 9.78, 9.91], "Al33": [7.98, 2.14, 9.49], "Al34": [5.94, 2.25, 2.35], "Al35": [1.61, 10.34, 7.5], "Al36": [5.25, 5.43, 2.08], "Al37": [3.67, 3.27, 0.72], "Al38": [10.5, 6.81, 0.25], "Al39": [6.81, 4.18, 4.36], "Al40": [0.39, 6.34, 3.15], "Al41": [6.09, 0.75, 7.74], "Al42": [3.8, 10.45, 2.84], "Al43": [4.26, 8.19, 0.99], "Al44": [1.86, 4.78, 9.13], "Al45": [0.87, 5.23, 5.67], "Al46": [8.82, 1.64, 6.78], "Al47": [7.56, 1.15, 4.05], "Al48": [3.49, 7.35, 3.75], "Al49": [4.03, 9.53, 5.79], "Al50": [2.53, 5.95, 1.22], "Al51": [3.65, 2.29, 8.17], "Al52": [4.74, 5.85, 9.6], "Al53": [2.29, 7.85, 9.4], "N54": [0.79, 4.61, 3.87], "N55": [3.53, 5.72, 2.81], "N56": [0.39, 3.41, 9.02], "N57": [9.34, 7.14, 3.39], "N58": [7.48, 7.48, 6.11], "N59": [5.32, 9.75, 7.14], "N60": [4.55, 7.74, 5.32], "N61": [1.57, 7.81, 3.53], "N62": [0.93, 6.51, 9.1], "N63": [2.83, 3.93, 7.79], "N64": [2.39, 3.09, 2.1], "N65": [3.68, 1.76, 9.99], "N66": [10.7, 3.88, 6.39], "N67": [8.13, 2.98, 7.82], "N68": [7.93, 10.48, 7.16], "N69": [1.64, 9.71, 9.27], "N70": [3.88, 7.24, 8.48], "N71": [10.51, 8.65, 0.97], "N72": [5.34, 3.69, 1.46], "N73": [2.52, 7.71, 0.72], "N74": [2.37, 1.4, 7.1], "N75": [3.26, 4.91, 10.36], "N76": [5.11, 0.66, 1.93], "N77": [10.51, 0.79, 7.04], "N78": [9.68, 8.77, 8.57], "N79": [5.3, 2.29, 7.2], "N80": [2.29, 8.91, 6.43], "N81": [6.5, 5.85, 3.45], "N82": [7.02, 9.94, 4.32], "N83": [5.84, 4.86, 5.97], "N84": [10.11, 9.33, 5.25], "N85": [6.37, 5.2, 8.84], "N86": [0.86, 1.57, 4.19], "N87": [4.47, 8.69, 2.73], "N88": [8.46, 3.47, 0.13], "N89": [6.22, 2.47, 4.19], "N90": [2.58, 5.88, 5.79], "N91": [8.96, 5.8, 8.41], "N92": [6.87, 8.1, 9.02], "N93": [9.37, 0.86, 10.11], "N94": [3.4, 3.2, 4.99], "N95": [10.62, 6.93, 6.13], "N96": [10.56, 2.64, 1.69], "N97": [3.75, 0.51, 4.64], "N98": [8.46, 6.46, 0.81], "N99": [8.97, 1.82, 4.99], "N100": [5.36, 6.72, 0.66], "N101": [0.66, 5.66, 1.41], "N102": [6.74, 0.72, 9.64], "N103": [7.73, 1.5, 2.19], "N104": [7.48, 9.09, 1.38], "N105": [2.2, 10.48, 1.74], "N106": [8.65, 4.13, 3.47], "N107": [4.48, 9.54, 10.19], "Au108": [5.08, 8.67, 8.66]}}, "gap_in_hse06_ev": 3.49, "gap_in_r2scan_ev": 2.74, "levels": [{"charges": "+1/0", "above_valence_edge_in_hse06_ev": 0.34, "below_conduction_edge_in_hse06_ev": 3.15, "above_valence_edge_in_r2scan_ev": -0.05}, {"charges": "0/−1", "above_valence_edge_in_hse06_ev": 1.01, "below_conduction_edge_in_hse06_ev": 2.48, "above_valence_edge_in_r2scan_ev": 0.56}, {"charges": "−1/−2", "above_valence_edge_in_hse06_ev": 1.56, "below_conduction_edge_in_hse06_ev": 1.93, "above_valence_edge_in_r2scan_ev": 1.08}], "vertical_levels": [{"from_charge": "+1", "to_charge": "0", "above_valence_edge_in_hse06_ev": 1.0, "below_conduction_edge_in_hse06_ev": 2.49}, {"from_charge": "0", "to_charge": "+1", "above_valence_edge_in_hse06_ev": -0.21, "below_conduction_edge_in_hse06_ev": 3.7, "notes_on_hse06": ["Here it lies within the valence band."]}, {"from_charge": "0", "to_charge": "−1", "above_valence_edge_in_hse06_ev": 1.66, "below_conduction_edge_in_hse06_ev": 1.83}, {"from_charge": "−1", "to_charge": "0", "above_valence_edge_in_hse06_ev": 0.31, "below_conduction_edge_in_hse06_ev": 3.17}, {"from_charge": "−1", "to_charge": "−2", "above_valence_edge_in_hse06_ev": 2.39, "below_conduction_edge_in_hse06_ev": 1.1}, {"from_charge": "−2", "to_charge": "−1", "above_valence_edge_in_hse06_ev": 0.88, "below_conduction_edge_in_hse06_ev": 2.61}], "u_by_charge_in_hse06_ev": {"0": 0.68, "−1": 0.55}, "states_in_hse06": [{"charge": "+1", "unpaired_electrons": 1, "carriers": "on or beside the defect", "lowest_of_the_charges_tried_at_fermi_levels": "below 0.34 eV", "formation_energy_in_r2scan_ev": 8.26, "correction_included_in_hse06_ev": 0.39, "bonds_of_the_added_Au": "N at 1.98, N at 2.02, N at 2.06, N at 2.49 Å", "atoms_with_most_spin": [{"atom": "N92", "spin": 0.63, "from_the_added_atom_angstrom": 2.5, "bonds": "Al at 1.85, Al at 1.88, Al at 1.92, Au at 2.49 Å"}, {"atom": "Au108", "spin": 0.14}], "other_minima": [{"uncorrected_energy_over_this_in_hse06_ev": -0.35, "unpaired_electrons": 3, "carriers": "some trapped elsewhere in the film"}, {"uncorrected_energy_over_this_in_hse06_ev": -0.34, "unpaired_electrons": 1, "carriers": "some trapped elsewhere in the film"}, {"uncorrected_energy_over_this_in_hse06_ev": 0.23, "unpaired_electrons": 3, "carriers": "some away from the defect"}], "unpaired_electrons_tried_in_either_method": [1, 3], "starts": {"HSE06": 7, "r²SCAN": 18}, "largest_force_ev_per_angstrom": 0.021, "relaxed_positions_of_atoms_that_moved_over_0.15_angstrom": {"Al2": [8.05, 9.71, 8.88], "Al7": [6.97, 9.33, 5.92], "N59": [5.42, 9.93, 6.82], "N70": [3.77, 7.21, 8.58], "N92": [7.12, 8.12, 9.05], "N107": [4.45, 9.5, 10.35], "Au108": [4.85, 8.96, 8.45]}}, {"charge": "0", "unpaired_electrons": 2, "carriers": "on or beside the defect", "lowest_of_the_charges_tried_at_fermi_levels": "above 0.34 eV and below 1.01 eV", "formation_energy_in_r2scan_ev": 8.21, "bonds_of_the_added_Au": "N at 2.06, N at 2.10, N at 2.17, N at 2.29 Å", "atoms_with_most_spin": [{"atom": "Au108", "spin": 0.57}, {"atom": "N92", "spin": 0.45, "from_the_added_atom_angstrom": 2.3, "bonds": "Al at 1.83, Al at 1.87, Al at 1.91, Au at 2.29 Å"}, {"atom": "N70", "spin": 0.29, "from_the_added_atom_angstrom": 2.2, "bonds": "Al at 1.90, Al at 1.90, Al at 1.95, Au at 2.17 Å"}, {"atom": "N107", "spin": 0.27, "from_the_added_atom_angstrom": 2.1, "bonds": "Al at 1.82, Al at 1.83, Al at 1.91, Au at 2.10 Å"}], "other_minima": [{"uncorrected_energy_over_this_in_hse06_ev": 0.11, "unpaired_electrons": 0}], "unpaired_electrons_tried_in_either_method": [0, 2], "starts": {"HSE06": 2, "r²SCAN": 18}, "largest_force_ev_per_angstrom": 0.041, "relaxed_positions_of_atoms_that_moved_over_0.15_angstrom": {"Al7": [6.95, 9.34, 5.9], "N59": [5.43, 9.99, 6.76], "N70": [3.73, 7.09, 8.52], "N82": [7.15, 9.91, 4.22], "N92": [7.03, 8.1, 9.02], "N107": [4.45, 9.54, 10.37], "Au108": [4.96, 8.88, 8.43]}}, {"charge": "−1", "unpaired_electrons": 1, "carriers": "on or beside the defect", "lowest_of_the_charges_tried_at_fermi_levels": "above 1.01 eV and below 1.56 eV", "formation_energy_in_r2scan_ev": 8.77, "correction_included_in_hse06_ev": -0.03, "bonds_of_the_added_Au": "N at 2.06, N at 2.06, N at 2.23 Å", "atoms_with_most_spin": [{"atom": "Au108", "spin": 0.3}, {"atom": "N70", "spin": 0.27, "from_the_added_atom_angstrom": 2.2, "bonds": "Al at 1.88, Al at 1.89, Al at 1.95, Au at 2.23 Å"}, {"atom": "N107", "spin": 0.17, "from_the_added_atom_angstrom": 2.1, "bonds": "Al at 1.81, Al at 1.82, Al at 1.88, Au at 2.06 Å"}], "unpaired_electrons_tried_in_either_method": [1], "starts": {"HSE06": 1, "r²SCAN": 13}, "largest_force_ev_per_angstrom": 0.019, "relaxed_positions_of_atoms_that_moved_over_0.15_angstrom": {"Al7": [6.94, 9.33, 5.89], "Al49": [4.02, 9.52, 5.63], "N59": [5.42, 10.01, 6.69], "N70": [3.73, 7.14, 8.5], "N82": [7.16, 9.9, 4.21], "N92": [7.05, 8.05, 9.05], "N107": [4.42, 9.56, 10.39], "Au108": [4.81, 9.08, 8.42]}}, {"charge": "−2", "unpaired_electrons": 0, "carriers": "on or beside the defect", "lowest_of_the_charges_tried_at_fermi_levels": "above 1.56 eV", "formation_energy_in_r2scan_ev": 9.85, "correction_included_in_hse06_ev": 0.3, "bonds_of_the_added_Au": "N at 2.06, N at 2.09, Al at 2.47, N at 2.48 Å", "unpaired_electrons_tried_in_either_method": [0, 2], "starts": {"HSE06": 2, "r²SCAN": 12}, "largest_force_ev_per_angstrom": 0.015, "relaxed_positions_of_atoms_that_moved_over_0.15_angstrom": {"Al7": [6.94, 9.33, 5.86], "Al11": [4.84, 1.91, 5.31], "Al49": [4.0, 9.49, 5.58], "N59": [5.42, 10.07, 6.54], "N70": [3.72, 7.09, 8.46], "N82": [7.21, 9.88, 4.17], "N92": [7.03, 8.04, 9.04], "N97": [3.63, 0.52, 4.51], "N107": [4.42, 9.58, 10.4], "Au108": [4.8, 9.33, 8.4]}}]}